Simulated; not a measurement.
{"formula": "Tb2Mn3Si5", "space_group": "P4/mnc", "property": "relaxed structure and formation energy", "method": {"name": "r²SCAN", "program": "our DFT code", "known_error": "On magnetic metals in our tests, it missed measured formation enthalpies by 0.08 eV per atom and volumes by 2% on average. Its competing phases and elements may have used any of our builds. Put on one zero, their energies agreed within 0.13 meV per atom in nine of ten, but about one magnetic run in fifty ended in another state."}, "notes": ["A learned potential took the relaxation's first steps, and DFT finished it. No distortion of lower symmetry was looked for, except any that an order of spins or orbitals brings, so the crystal may be unstable against one.", "The hull is built from a list of measured and predicted phases of these elements, in the same method. Most of those were relaxed by a learned potential and then loosely by DFT, which in a few left the potential's cell as it was.", "The states at the Fermi level are averaged over about 0.1 eV.", "A label such as Mn1 counts that element's sites, in the structure's order.", "Tb is calculated as trivalent, with its 4f electrons held in the core, so their moment and levels are left out. Its PAW file is pslibrary's, regenerated with an added f projector that was set by agreement with VASP.", "Holding 4f in the core leaves false steps in formation energy from one lanthanide to the next. The energy above the hull mostly cancels these steps. A frozen 4f shell overstates the lanthanides' contraction.", "A non-collinear magnetic order, of which none was calculated, may be lower.", "r²SCAN can give a metal moments that are too large, or that the real one lacks, and can choose the wrong order."], "caution": "Some of these results are doubtful; see the notes after them.", "structure": {"cell": {"a": 10.639, "c": 5.511}, "sites": [["Tb", "8h", 0.0743, 0.2402, 0], ["Mn", "4d", 0, 0.5, 0.25], ["Mn", "8h", 0.3611, 0.6178, 0], ["Si", "4e", 0, 0, 0.228], ["Si", "8g", 0.1751, 0.6751, 0.25], ["Si", "8h", 0.1821, 0.4802, 0]], "relaxed_in": "r²SCAN", "before_relaxation": {"source": "a calculated one from the Materials Project", "space_group": "P4/mnc", "cell": {"a": 10.641, "c": 5.488}, "sites": [["Tb", "8h", 0.0753, 0.2379, 0], ["Mn", "4d", 0, 0.5, 0.25], ["Mn", "8h", 0.36, 0.6181, 0], ["Si", "4e", 0, 0, 0.2422], ["Si", "8g", 0.1753, 0.6753, 0.25], ["Si", "8h", 0.1846, 0.4787, 0]]}}, "values": {"formation_energy_eV_per_atom": -0.594, "energy_above_hull_meV_per_atom": 2, "band_gap_eV": 0.0, "states_at_fermi_level_per_eV_per_atom": 0.39, "unenhanced_sommerfeld_coefficient_mJ_per_K2_per_mol_of_atoms": 0.91, "density_g_per_cm3": 6.64, "volume_Å3_per_atom": 15.59, "magnetic_order_without_4f_moments": "ferrimagnetic", "kind_of_order_is_decided_in_this_method": false, "net_moment_without_4f_moments_μB_per_formula_unit": 1.77, "dimensions_of_bonding": 3, "is_polar": false, "nearest_neighbours_Å": {"Mn–Si": 2.39, "Tb–Si": 2.8}, "neighbours": {"Tb": "9 Si at 2.80 to 3.12 Å and 4 Mn (2 at 3.12 and 2 at 3.19 Å)", "Mn1": "6 Si (4 at 2.39 and 2 at 2.64 Å), 2 Mn at 2.76 Å and 4 Tb at 3.19 Å", "Mn2": "6 Si at 2.40 to 2.49 Å, 2 Mn at 2.74 Å and 2 Tb at 3.12 Å", "Si1": "4 Mn at 2.45 Å, 1 Si at 2.51 Å and 4 Tb at 2.96 Å", "Si2": "3 Mn (2 at 2.49 and 1 at 2.64 Å), 4 Si (2 at 2.49 and 2 at 2.76 Å) and 4 Tb (2 at 3.08 and 2 at 3.12 Å)", "Si3": "4 Mn (2 at 2.39, 1 at 2.40 and 1 at 2.48 Å), 2 Si at 2.49 Å and 3 Tb (1 at 2.80 and 2 at 2.93 Å)"}, "shortest_distances_of_other_pairs_Å": {"Tb–Tb": 3.78}, "lowest_mixture_of_other_formulas": [{"formula": "TbMnSi2", "space_group": "Cmcm", "share_of_atoms": 0.8, "formation_energy_eV_per_atom": -0.662, "structure_is_by_analogy": true}, {"formula": "MnSi", "space_group": "P2_13", "share_of_atoms": 0.2, "formation_energy_eV_per_atom": -0.332, "structure_is_from": "the Materials Project"}], "energy_above_that_mixture_meV_per_atom": 2}, "notes_on_the_results": {"notes": ["The formation energy is relative to hcp Tb (taken without spin, though weak 5d moments would lower that metal by about 20 meV per atom in r²SCAN with 4f frozen), antiferromagnetic δ-Mn (lower in r²SCAN than its usual form) and diamond Si.", "Learned potentials relaxed some other structures of this formula and put them higher, and DFT didn't calculate them, so one may still be lower. The nearest is in space group Ibam, and is estimated to lie about 40 meV per atom higher.", "The relaxed crystal is itself among the listed phases, one from the Materials Project, and the Materials Project or the COD lists a sample in its space group.", "The magnetic order is undecided, since the lowest states are too close to rank with confidence.", "In its magnetic order, a distortion shifts atoms by up to 0.07 Å, which is averaged out in the structure that is given."]}, "run_times": {"relaxation_and_ground_state": ["The learned potential PET-OMat, first guess at the structure, which DFT may not use (40 atoms): 16 s on 4 vCPUs (AMD EPYC).", "Our DFT code, r²SCAN single point, 64 runs: from 11 s (40 atoms, 72 k-points, light settings) to 3.3 min (80 atoms, 96 k-points, spin-polarised) on 16 vCPUs, summing to 57 min.", "Our DFT code, r²SCAN relaxation, 10 runs (spin-polarised): from 56 s (40 atoms, 72 k-points, 7 steps) to 3.4 min (80 atoms, 36 k-points, 6 steps) on 16 vCPUs (AMD EPYC), summing to 16 min.", "Our DFT code, r²SCAN single point (40 atoms, 72 k-points, spin-polarised, light settings): 5.7 min on 16 vCPUs (AMD EPYC).", "Our DFT code, r²SCAN single point with band energies (40 atoms, 192 k-points, bands at 76 k-points, spin-polarised): 85 s on 16 vCPUs (AMD EPYC).", "Together these used 21 vCPU-hours."]}}